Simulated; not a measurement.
{"formula": "LuFeO3", "space_group": "Pnma", "property": "relaxed structure and ground state", "method": {"name": "RPBE", "program": "dft", "in_general": "The crystal is relaxed with density functional theory in a plane-wave PAW code, using RPBE, a GGA functional, with spin. DFT starts from a learned potential's guess (PET-MAD or PET-OMat) where that lies near the starting structure, and from the starting structure too where the guess goes far. A few collinear magnetic orders are tried wherever a moment survives, and the relaxation keeps the starting symmetry unless such an order lowers it. All this is at 0 K, for perfectly ordered crystals, without zero-point energy, spin–orbit coupling, a Hubbard U or long-range dispersion forces."}, "caution": "Some of these results are doubtful; see the notes after them.", "structure": {"cell": {"a": 5.635, "b": 7.748, "c": 5.268}, "sites": [["Lu", "4c", 0.0728, 0.25, 0.4763], ["Fe", "4a", 0, 0, 0], ["O", "4c", 0.4513, 0.25, 0.626], ["O", "8d", 0.1927, 0.5645, 0.6926]], "relaxed_in": "RPBE", "starting_structure": "a measured one from the Crystallography Open Database", "before_relaxation": {"space_group": "Pnma", "cell": {"a": 5.547, "b": 7.565, "c": 5.213}, "sites": [["Lu", "4c", 0.0715, 0.25, 0.48], ["Fe", "4a", 0, 0, 0], ["O", "4c", 0.4539, 0.25, 0.6199], ["O", "8d", 0.1929, 0.5621, 0.6893]]}}, "values": {"volume_Å3_per_atom": 11.5, "density_g_per_cm3": 8.05, "formation_energy_eV_per_atom": -2.216, "band_gap_eV": 0.76, "least_direct_gap_eV": 0.76, "magnetic_order": "antiferromagnetic", "net_spin_moment_μB_per_formula_unit": 0.0, "largest_atomic_spin_moment_μB": 3.6}, "measured": ["Measured at an unlisted temperature: a = 5.547 Å, b = 7.565 Å and c = 5.213 Å (Marezio et al., Acta Crystallographica B 26, 2008, 1970; COD 2107090). The relaxed volume is 5.1% larger. In the measured cell, the relaxed fractional coordinates put every atom within 0.04 Å of its measured place."], "notes_on_the_results": {"notes": ["Relaxed LuFeO₃: space group Pnma, 20 atoms in the primitive cell, 11.50 Å³ per atom, 8.05 g/cm³", "Neighbours: Lu has 8 O (6 at 2.20 to 2.46 and 2 at 2.77 Å) [1 more O at 3.25 Å]. Fe has 6 O (2 at 2.01 and 4 at 2.07 Å) [FeO₆ octahedron]. O1 has 2 Fe at 2.07 Å and 2 Lu at 2.20 and 2.27 Å. O2 has 2 Fe at 2.01 and 2.07 Å and 3 Lu (1 at 2.26, 1 at 2.46 and 1 at 2.77 Å). The shortest Lu–Fe distance is 3.09 Å, Lu–Lu 3.69 Å and Fe–Fe 3.86 Å.", "Formation energy: −2.216 eV per atom, from hcp Lu (space group P6_3/mmc), ferromagnetic bcc Fe (space group Im-3m) and O₂ molecules.", "Magnetism: antiferromagnetic, with no net moment. Spins are opposed in all of the Fe–Fe pairs at 3.86 Å and in all at 3.87 Å. The spins form alternating (110) layers, 2.3 Å apart. The pairs that O bridges at over 140° are Fe–O–Fe at 3.86 Å (142°), all opposed. The moments within atomic spheres, whose radii are about 0.4 of each atom's shortest bond and so grow with it, are Fe ±3.60 μB.", "This is the lowest state found from 25 collinear starts. On one structure close to the final one, rougher runs with fewer k-points give the states these energies in meV per Fe, by the share of Fe–Fe pairs that are opposed: this order (all at 3.86 Å and all at 3.87 Å), −291; all at 3.86 Å and none at 3.87 Å, −213; half at 3.86 Å and all at 3.87 Å, −189; half at 3.86 Å and none at 3.87 Å, −107; parallel, 0. With each relaxed and with the full k-points, this state lies 271 meV per Fe below parallel spins. The list leaves out further states, from −89 up. In the list, the states at −107 and 0 are metals.", "Parallel spins stay a metal, where this order has a gap. They may have missed a filling of the orbitals that would give them one too, so the difference between the two may not be a coupling of the spins, and isn't counted as one.", "Band gap (RPBE): 0.76 eV, direct, at the zone-boundary point k = (0, 0.5, 0.5). Here k is in the reciprocal axes of the conventional cell."], "on_the_method": {"caveats": ["Parallel spins stay a metal, where this order has a gap. They may have missed a filling of the orbitals that would give them one too, so the difference between the two may not be a coupling of the spins, and isn't counted as one."]}}, "run_times": {"this_calculation": ["RPBE single point, 16 runs (20 atoms): from 9 s (36 k-points, spin-polarised) to 25 s (90 k-points, spin-polarised, light settings) on 4 vCPUs (AMD EPYC), summing to 5.1 min.", "RPBE single point, 18 runs (spin-polarised): from 11 s (40 atoms, 48 k-points, light settings) to 42 s (40 atoms, 50 k-points, light settings) on 16 vCPUs, summing to 5.8 min.", "RPBE relaxation, 3 runs (20 atoms, spin-polarised): from 13 s (90 k-points, 6 steps) to 42 s (180 k-points, 13 steps) on 16 vCPUs (AMD EPYC), summing to 83 s.", "RPBE single point with band energies, 2 runs (20 atoms, 180 k-points, spin-polarised): 12 s (bands at 23 k-points) and 25 s (bands at 165 k-points) on 16 vCPUs (AMD EPYC).", "Together these used 2.4 vCPU-hours."]}}